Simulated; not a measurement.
{"formula": "Ca3BiAs", "space_group": "Pmmn", "property": "Bader charges", "method": {"name": "r²SCAN+rVV10, with Bader's analysis of the density", "program": "our DFT code", "known_error": "In our tests on over 100 crystals, our DFT code's and VASP's mean charges of an element differed by 0.01 e in the median, and by about 0.3 e at most, in perchlorates, where our DFT code's match a calculation with all the electrons."}, "notes": ["A Bader charge is not an oxidation state: in a salt it's usually smaller, and in an alloy it also counts how the atoms share the space.", "Our own script averages the atoms' charges, and gives any maximum of the density on a bond between two like atoms of a non-metal or metalloid to those atoms.", "The values leave out spin–orbit coupling.", "The remaining notes are on the crystal's structure and ground state.", "Without spin–orbit coupling, the gap in r²SCAN+rVV10 of a compound of Pb, Bi or Po can be far wider than the real one, as it is in PbTe and Bi₂Te₃.", "With spin–orbit coupling a gap in r²SCAN+rVV10 is usually too narrow, so it needn't be nearer the real one than the gap without."], "values": {"mean_charges_e": {"Ca": 1.39, "Bi": -2.05, "As": -2.11}, "mean_basin_volumes_Å3": {"Ca": 16.0, "Bi": 59.0, "As": 44.5}}, "structure": {"origin_choice": 2, "cell": {"a": 4.583, "b": 7.231, "c": 9.14}, "sites": [["Ca", "2a", 0.25, 0.25, 0.0728], ["Ca", "4e", 0.25, 0.0098, 0.6611], ["Bi", "2b", 0.25, 0.75, 0.1514], ["As", "2a", 0.25, 0.25, 0.3951]], "relaxed_in": "r²SCAN+rVV10", "starting_structure": "a calculated one from the Alexandria database"}, "ground_state": {"method": "r²SCAN+rVV10", "program": "our DFT code", "energy_above_hull_meV_per_atom": 0, "magnetic_order": "none"}, "run_times": {"this_property": ["Our DFT code, r²SCAN+rVV10 single point with Bader charges (10 atoms, 120 k-points): 26 s on 4 vCPUs (AMD EPYC)."]}}